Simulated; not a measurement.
{"formula": "TiW", "space_group": "Amm2", "property": "electric field gradients and quadrupole couplings", "method": {"name": "r²SCAN", "program": "dft", "known_error": "In our tests on 74 crystals, 83 quadrupole couplings of various elements lay typically 10% from the measured ones, and within 25% four times in five, though small ones can be far off."}, "notes": ["The gradients are for atoms at rest. Vzz is the tensor's principal value of largest size. A coupling is the size of eQVzz/h, for the isotope's tabulated quadrupole moment Q (Stone, IAEA, INDC(NDS)-0833, 2021). A site's number counts its element's sites in the structure's order.", "Spin–orbit coupling is left out, which can move the gradients at and beside W. In our tests it moved some heavy elements' by next to nothing, and Bi's in Bi₂Se₃ by over half.", "We haven't compared a gradient at W1, W2 and W3 with measurement, so the known error doesn't cover it."], "caution": "Some of these results are doubtful; see the notes after them.", "values": {"sites": {"Ti1": {"Vzz_1e21_V_per_m2": -4.16, "asymmetry": 0.61, "Vzz_axis": "along a", "isotope": "49Ti", "quadrupole_coupling_size_MHz": 24.9, "highest_NQR_line_MHz": 5.12}, "Ti2": {"Vzz_1e21_V_per_m2": -4.02, "asymmetry": 0.86, "Vzz_axis": "along c", "isotope": "49Ti", "quadrupole_coupling_size_MHz": 24.0, "highest_NQR_line_MHz": 4.73}, "Ti3": {"Vzz_1e21_V_per_m2": 2.18, "asymmetry": 0.39, "Vzz_axis": "at 64° to its shortest bond (to W)", "isotope": "49Ti", "quadrupole_coupling_size_MHz": 13.0, "highest_NQR_line_MHz": 2.75}, "W1": {"Vzz_1e21_V_per_m2": 18.4, "asymmetry": 0.6}, "W2": {"Vzz_1e21_V_per_m2": 15.4, "asymmetry": 0.85}, "W3": {"Vzz_1e21_V_per_m2": -6.15, "asymmetry": 0.92}}}, "structure": {"cell": {"a": 4.477, "b": 6.385, "c": 8.997}, "sites": [["Ti", "2a", 0, 0, 0], ["Ti", "2b", 0.5, 0, 0.2334], ["Ti", "4d", 0, 0.2336, 0.7402], ["W", "2a", 0, 0, 0.4856], ["W", "2b", 0.5, 0, 0.7443], ["W", "4e", 0.5, 0.2465, 0.4894]], "relaxed_in": "r²SCAN", "starting_structure": "a calculated one from the Open Quantum Materials Database"}, "ground_state": {"method": "r²SCAN", "program": "dft", "energy_above_hull_meV_per_atom": 45, "magnetic_order": "none"}, "notes_on_the_results": {"notes": ["At W1, W2 and W3, a coarser mesh of k-points may change the gradient by up to a quarter, or by 0.04 × 10²¹ V/m² where it is small.", "Where the asymmetry is near 1, Vzz's sign and axis say little."]}, "run_times": {"this_property": ["r²SCAN single point with electric field gradients, 2 runs (8 atoms): 18 s (1,400 k-points) and 30 s (3,042 k-points) on 16 vCPUs (AMD EPYC)."]}}